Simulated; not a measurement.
{"formula": "Gd3FeAlS7", "space_group": "P6_3", "property": "lattice thermal conductivity", "of": {"temperature_K": 300}, "method": {"name": "the phonons' Boltzmann equation with three-phonon, four-phonon and isotope scattering but none by spins, and wave-like tunnelling between branches, on forces from r²SCAN", "program": "The DFT code, phono3py 4.13 and FourPhonon 1.3, with our own scripts for the force constants", "known_error": "In our test of r²SCAN near 300 K on 7 crystals with such strongly damped phonons, it was typically a factor of 1.4 from the measured value, and mostly too low. None of those was a metal or a magnet, or held hydrogen."}, "notes": ["The crystal is taken as perfectly ordered, and any mixing of its elements on one kind of site, as in a solid solution, would usually lower the conductivity, and greatly if their masses differ widely.", "The conductivity is a mean over directions, for the perfect lattice as it is at 0 K, whether or not that survives to this temperature.", "The force constants were fitted to the forces in 58 randomly displaced supercells, with Born charges found by perturbation theory with PBEsol+U, on the crystal as relaxed in that, with a U of 3.5 eV on Fe.", "The strongest bonds set the cubic forces' share, which says little of a loosely held atom.", "The carriers' medians are weighted by the heat that each mode carries, and that of the free path needn't be the product of the other two. These medians follow whichever modes still carry the heat, so more scattering can raise them.", "Branches are counted from the lowest at each wavevector.", "The phonons' mesh has 225 wavevectors, and a listed mode's share of the heat is that of all its equivalent wavevectors together. The modes nearest Γ also stand for the longer waves that the mesh misses, so their shares, and those of the lowest frequencies, depend on the mesh. The four-phonon rates are sampled at random, so the lifetime and share of a mode that is scattered mostly that way can be far off.", "Tunnelling between branches is in the conductivity, and is left out of the shares of the heat and of the medians.", "The heat capacity and the diffusivity too are the vibrations' alone.", "Wavevectors q are in the reciprocal axes of the conventional cell.", "The remaining notes are on the crystal's structure and ground state.", "r²SCAN can choose the wrong magnetic order, or give one to a crystal that really has none."], "caution": "Some of these results are doubtful; see the notes after them.", "values": {"conductivity_W_per_m_K": 0.72, "conductivity_by_axis_W_per_m_K": {"a": 0.57, "b": 0.57, "c": 1.0}, "isotopically_pure_conductivity_W_per_m_K": 0.73, "conductivity_in_100_nm_grains_W_per_m_K": 0.62, "conductivity_by_axis_within_one_100_nm_grain_W_per_m_K": {"a": 0.53, "b": 0.53, "c": 0.81}, "frequency_below_which_heat_is_carried_in_100_nm_grains_cm-1": {"50%": 38, "90%": 155}, "percent_of_heat_by_the_lowest_three_branches_in_100_nm_grains": 65, "lattice_thermal_diffusivity_mm2_per_s": 0.4, "isochoric_heat_capacity_MJ_per_m3_K": 1.8, "heat_carriers": {"median_free_path_nm": 12, "median_speed_km_per_s": 2.4, "median_lifetime_ps": 3.9, "percent_of_heat_capacity_that_carries_half_the_heat": 0.28}, "frequency_below_which_heat_is_carried_cm-1": {"50%": 31, "90%": 130}, "percent_of_heat_by_frequency_cm-1": {"0 to 25": 27, "25 to 50": 45, "50 to 75": 12, "75 to 100": 3, "100 to 125": 2, "125 to 150": 2, "150 to 175": 1, "175 to 200": 2, "200 to 225": 1, "over 225": 4}, "percent_of_heat_by_branch": {"1": 12, "2": 31, "3": 31, "4": 2, "5": 2, "6": 2, "7 to 72": 21}, "modes_that_carry_the_most_heat": [{"branch": 3, "at": "q = (0, 0, 1/9)", "equivalent_wavevectors": 2, "frequency_cm-1": 27, "speed_km_per_s": 4.4, "lifetime_ps": 34, "percent_of_heat": 16.8}, {"branch": 2, "at": "q = (1/5, 0, 0)", "equivalent_wavevectors": 6, "frequency_cm-1": 21, "speed_km_per_s": 2.6, "lifetime_ps": 16, "percent_of_heat": 10.8}, {"branch": 3, "at": "q = (1/5, 0, 1/9)", "equivalent_wavevectors": 12, "frequency_cm-1": 43, "speed_km_per_s": 3.6, "lifetime_ps": 4.0, "percent_of_heat": 8.2}, {"branch": 2, "at": "q = (0, 0, 1/9)", "equivalent_wavevectors": 2, "frequency_cm-1": 17, "speed_km_per_s": 2.7, "lifetime_ps": 27, "percent_of_heat": 4.9}, {"branch": 2, "at": "q = (1/5, 0, 1/9)", "equivalent_wavevectors": 12, "frequency_cm-1": 21, "speed_km_per_s": 2.1, "lifetime_ps": 7.0, "percent_of_heat": 4.8}, {"branch": 3, "at": "q = (1/5, 0, 0)", "equivalent_wavevectors": 6, "frequency_cm-1": 31, "speed_km_per_s": 3.5, "lifetime_ps": 3.2, "percent_of_heat": 4.0}, {"branch": 1, "at": "q = (0, 0, 1/9)", "equivalent_wavevectors": 2, "frequency_cm-1": 17, "speed_km_per_s": 2.7, "lifetime_ps": 18, "percent_of_heat": 3.4}, {"branch": 2, "at": "q = (2/5, 0, 1/9)", "equivalent_wavevectors": 12, "frequency_cm-1": 38, "speed_km_per_s": 2.0, "lifetime_ps": 3.8, "percent_of_heat": 1.9}], "heat_capacity_weighted_anharmonic_linewidth_percent_of_frequency": 7.0, "cubic_forces_at_classical_thermal_displacements_percent_of_harmonic": 19, "four_phonon_percent_of_heat_carrying_phonons_scattering": 19, "tunnelling_percent_of_conductivity": 40}, "structure": {"cell": {"a": 9.702, "c": 6.155}, "sites": [["Gd", "6c", 0.1531, 0.3773, 0], ["Fe", "2a", 0, 0, 0.3249], ["Al", "2b", "1/3", "2/3", 0.4238], ["S", "2b", "1/3", "2/3", 0.7859], ["S", "6c", 0.0924, 0.5706, 0.2719], ["S", "6c", 0.1, 0.2357, 0.5839]], "relaxed_in": "r²SCAN", "starting_structure": "a calculated one from the Open Quantum Materials Database"}, "ground_state": {"method": "r²SCAN", "program": "dft", "energy_above_hull_meV_per_atom": 8, "magnetic_order": "ferrimagnetic", "kind_of_order_is_decided_in_this_method": false}, "notes_on_the_results": {"notes": ["The forces are those of the ferrimagnetic state that was calculated, at 0 K. Its spins then have less symmetry than the crystal, so the fit averages the force constants over their domains, and misses the harmonic forces by 2.5%. Heat that the spins carry is left out, and so is their scattering of phonons. That scattering would lower the lattice's part, above all where the spins are disordered. In our test at 300 K, MnF₂, MnO and MnTe, and NiO and Fe₂O₃ with a U, came out at 0.7 to 1.4 times their measured conductivities, but Cr₂O₃ at 3.4 times.", "The conductivity would be 17% higher without four-phonon scattering, and unchanged in the relaxation-time approximation.", "Our own correction for the longest sound waves, which phono3py's mesh samples poorly, gives 12% of the conductivity.", "The grains' walls are taken to scatter every phonon. The conductivity in grains includes 0.29 W/(m K) of tunnelling, which was calculated again with the walls' scattering added to the modes' widths. The values by axis within one grain include tunnelling.", "Tunnelling isn't calculated again for the mean values without four-phonon scattering and with one isotope of each element, but is held at 0.29 W/(m K).", "By the fitted force constants, the lowest optical mode at Γ is 47 cm⁻¹, moving the atoms mostly perpendicular to c, with 88% of its kinetic energy on Gd and 11% on S; and the lowest mode of the waves that double the cell, at M, is 19 cm⁻¹, moving the atoms mostly perpendicular to c, with 75% of its kinetic energy on Gd and 19% on S. Under 40 cm⁻¹ the fit can be off by tens of cm⁻¹, and can hide a weak instability. A mode can be low because its atoms are heavy, so these shares needn't show which atom is held most loosely. But a separate calculation by frozen waves gave 35 cm⁻¹ for the lowest mode of the waves that double the cell. So at least one of the two calculations is off there, and the conductivity may be too.", "At 300 K its phonons are strongly damped. Heat then also shifts their frequencies, which is left out, and can change the value by a third or more.", "A separate calculation of its harmonic spectrum, by frozen waves, found no imaginary mode at its own wavevectors.", "The remaining notes are on the crystal's structure and ground state.", "The magnetic order is undecided, since the lowest states are too close to rank with confidence.", "In its magnetic order, a distortion strains the crystal by up to 0.4% and shifts atoms by up to 0.03 Å, which is averaged out in the structure that is given.", "Without a U, the gap in r²SCAN of a compound with moments on an open d shell can be several times too narrow."]}, "run_times": {"this_property": ["Drawing of randomly displaced supercells: 2 s on 4 vCPUs (Intel Xeon).", "r²SCAN single point, 62 runs (spin-polarised): from 95 s (72 atoms, 4 k-points) to 26 min (120 atoms, 12 k-points) on 16 vCPUs, summing to 11 h.", "PBEsol+U single point, 3 runs (24 atoms, spin-polarised): from 22 s (24 k-points) to 93 s (96 k-points) on 16 vCPUs (AMD EPYC), summing to 2.4 min.", "PBEsol+U single point, 2 runs (24 atoms, 12 k-points, spin-polarised, light settings): 27 to 29 s each on 4 vCPUs (AMD EPYC).", "PBEsol+U search for the lowest filling of the orbitals, 2 runs (24 atoms, 8 k-points, spin-polarised, light settings): 63 s to 1.9 min each on 4 vCPUs (AMD EPYC).", "PBEsol+U relaxation (24 atoms, 24 k-points, spin-polarised, 7 steps): 60 s on 16 vCPUs (AMD EPYC).", "PBEsol+U single point with band energies, 3 runs (24 atoms, 96 k-points, spin-polarised): from 52 s (bands at 15 k-points) to 2.0 min (bands at 119 k-points) on 16 vCPUs (AMD EPYC), summing to 4.5 min.", "PBEsol+U DFPT permittivity and Born charges with their ground state (24 atoms, 60 k-points, 288-point k-mesh for the field's response in a reduced basis, spin-polarised): 20 min on 32 vCPUs (Intel Xeon).", "phono3py and FourPhonon, phonon Boltzmann transport with three-phonon scattering and randomly sampled four-phonon processes, after a fit of force constants to given forces (24 atoms, 225 three-phonon q-points): 2.9 min on 16 vCPUs (Intel Xeon).", "Together these used 191 vCPU-hours."]}}